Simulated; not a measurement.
{"formula": "Hf2GeSb", "space_group": "R3m", "property": "orbital make-up of the electronic states", "method": {"name": "r²SCAN, with Löwdin's projections of the states", "program": "our DFT code", "known_error": "In our tests on 61 crystals, our DFT code and VASP agreed within 0.05 eV on a centre and 1 point on a share nine times in ten, but another choice of orbitals often changes a share by 10 to 60% of itself, and typically moves a centre by 0.1 eV, or by 0.3 for an early metal's d and 0.7 for a metal's p."}, "notes": ["Our DFT code projects the states on free atoms' orbitals, made orthogonal by Löwdin's method, and our own script averages over energy, so counts and shares are approximate.", "A shell's centre is the mean energy of the middle 80% of its filled states, over all its element's atoms, and its marks are the means around their 10% and 90% points. Its count includes its share of the bonds, so a formally empty shell has one too.", "Energies are from the Fermi level, and states are counted down to −17 eV. A shell may have gaps between its marks, so its centre is a mean and needn't be a level. Weight in a distant band can pull a mark far out, and the centre too.", "Densities of states are of both spins, and are converged to about 5%, except beside narrow peaks and in dips. Those at the Fermi level are averaged over about 0.1 eV, so beside a steep edge they take in its tail.", "The rest of the states lies in shells that aren't named, such as most elements' outer s, or in no orbital, as between the atoms. Most metals' empty p shells aren't projected on, so their neighbours' counts and shares take in part of that weight.", "These states are calculated without spin–orbit coupling, which would split Hf 5d and Sb 5p."], "caution": "The crystal's structure or ground state is in some doubt; see the notes after the results.", "structure": {"cell": {"a": 3.909, "c": 20.014}, "sites": [["Hf", "3a", 0, 0, 0], ["Hf", "3a", 0, 0, 0.1877], ["Ge", "3a", 0, 0, 0.591], ["Sb", "3a", 0, 0, 0.7603]], "relaxed_in": "r²SCAN", "starting_structure": "a calculated one from the Alexandria database"}, "values": {"filled_shells": {"Hf 5d": {"electrons_per_atom": 3.1, "centre_eV": -2.42, "lower_mark_eV": null, "upper_mark_eV": -0.4}, "Ge 4s": {"electrons_per_atom": 1.3, "centre_eV": -8.99, "lower_mark_eV": -10.1, "upper_mark_eV": -6.6}, "Ge 4p": {"electrons_per_atom": 3.1, "centre_eV": -2.79, "lower_mark_eV": -5.0, "upper_mark_eV": -1.2}, "Sb 5s": {"electrons_per_atom": 1.5, "centre_eV": -9.66, "lower_mark_eV": -10.8, "upper_mark_eV": -6.9}, "Sb 5p": {"electrons_per_atom": 3.6, "centre_eV": -2.91, "lower_mark_eV": -5.0, "upper_mark_eV": -1.0}}, "states_at_the_fermi_level_per_eV_per_atom": 0.5, "mean_states_per_eV_per_atom_in_ranges_from_the_fermi_level": {"−1.5 to 0 eV": 0.56, "−0.3 to 0 eV": 0.57, "0 to 0.3 eV": 0.46, "0 to 1.5 eV": 0.32}, "shares_at_the_fermi_level_percent": {"Hf 5d": 82, "Sb 5p": 6, "Ge 4p": 5, "the rest": 6}, "states_at_the_fermi_level_per_eV_per_atom_of_its_element": {"Hf 5d": 0.81, "Ge 4s": 0.004, "Ge 4p": 0.11, "Sb 5s": 0.008, "Sb 5p": 0.13}}, "ground_state": {"method": "r²SCAN", "program": "our DFT code", "energy_above_hull_meV_per_atom": 87, "magnetic_order": "none"}, "notes_on_the_results": {"notes": ["Part of Hf 5d lies far down, among the s bands, which pull its lower mark down to −7.2 eV, so that isn't given as a value.", "Within 1.5 eV of the Fermi level the density of states, per eV and atom and averaged over about 0.1 eV, is highest (0.94) at −1.35 eV. Within 1.5 eV of the Fermi level it is lowest (0.072) at +0.80 eV.", "The remaining notes are on the crystal's structure and ground state.", "The crystal lies 87 meV per atom above another structure of this formula, one built by analogy with a form of Hf₂SbP, in space group P6_3/mmc."]}, "run_times": {"this_property": ["Our DFT code, r²SCAN single point with density of states (4 atoms, 11×11×11 k-mesh, 20×20×20 k-mesh for the density of states): 54 s on 16 vCPUs (Intel Xeon)."]}}